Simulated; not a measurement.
{"formula": "Ca3IrAg", "space_group": "Fmmm", "property": "electric field gradients and quadrupole couplings", "method": {"name": "r²SCAN", "program": "dft", "known_error": "These runs use's own PAW data, which differ from the ground state's."}, "notes": ["The gradients are for atoms at rest. Vzz is the tensor's principal value of largest size. A coupling is the size of eQVzz/h, for the isotope's tabulated quadrupole moment Q (Stone, IAEA, INDC(NDS)-0833, 2021). A site's number counts its element's sites in the structure's order.", "Spin–orbit coupling is left out, which can move the gradients at and beside Ir. In our tests it moved some heavy elements' by next to nothing, and Bi's in Bi₂Se₃ by over half."], "caution": "Some of these results are doubtful; see the notes after them.", "values": {"sites": {"Ca1": {"Vzz_1e21_V_per_m2": -2.93, "asymmetry": 0.56, "isotope": "43Ca", "quadrupole_coupling_size_MHz": 2.89, "highest_NQR_line_MHz": 0.6}, "Ca2": {"Vzz_1e21_V_per_m2": -2.47, "asymmetry": 0.81, "isotope": "43Ca", "quadrupole_coupling_size_MHz": 2.43, "highest_NQR_line_MHz": 0.484}, "Ir": {"Vzz_1e21_V_per_m2": -29.2, "asymmetry": 0.54, "Vzz_axis": "along a", "isotope": "191Ir", "quadrupole_coupling_size_MHz": 577, "highest_NQR_line_MHz": 302}, "Ag": {"Vzz_1e21_V_per_m2": 2.86, "asymmetry": 0.19}}}, "structure": {"cell": {"a": 6.423, "b": 9.848, "c": 16.134}, "sites": [["Ca", "8i", 0, 0, 0.1974], ["Ca", "16m", 0, 0.1865, 0.3914], ["Ir", "8f", 0.25, 0.25, 0.25], ["Ag", "8g", 0.2063, 0, 0]], "relaxed_in": "r²SCAN", "starting_structure": "a calculated one from the Alexandria database"}, "ground_state": {"method": "r²SCAN", "program": "dft", "energy_above_hull_meV_per_atom": 35, "magnetic_order": "none"}, "notes_on_the_results": {"notes": ["By Löwdin's projections in the DFT code, Ir's d orbitals hold 8.36 electrons, and dxy + dx²−y² − (dxz + dyz)/2 − dz² is +0.12, with z along the axis of Vzz. These counts move charge from anions to cations, so they compare only between sites with like neighbours, and to about 0.03 electron. A positive imbalance makes Vzz more positive, but uneven p orbitals, which aren't counted, often outweigh it.", "The gradient at Ir is less sure than the known error says.", "At Ca1, Ca2 and Ag, a coarser mesh of k-points may change the gradient by up to a quarter, or by 0.04 × 10²¹ V/m² where it is small.", "Where the asymmetry is near 1, Vzz's sign and axis say little."]}, "run_times": {"this_property": ["r²SCAN single point with electric field gradients (10 atoms, 1,600 k-points): 2.2 min on 4 vCPUs (Intel Xeon).", "r²SCAN single point with electric field gradients on a coarser k-mesh as a check (10 atoms, 768 k-points): 3.2 min on 4 vCPUs (Intel Xeon).", "r²SCAN single point (10 atoms, 351 k-points): 39 s on 4 vCPUs (AMD EPYC).", "Together these used 24 vCPU-minutes."]}}